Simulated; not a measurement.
{"formula": "Cs2U2PuTe6", "space_group": "C2/m", "property": "Bader charges", "method": {"name": "r²SCAN+rVV10, with Bader's analysis of the density", "program": "our DFT code", "known_error": "In our tests on over 100 crystals, our DFT code's and VASP's mean charges of an element differed by 0.01 e in the median, and by about 0.3 e at most, in perchlorates, where our DFT code's match a calculation with all the electrons."}, "notes": ["A Bader charge is not an oxidation state: in a salt it's usually smaller, and in an alloy it also counts how the atoms share the space.", "Our own script averages the atoms' charges, and gives any maximum of the density on a bond between two like atoms of a non-metal or metalloid to those atoms.", "The values leave out spin–orbit coupling.", "The remaining notes are on the crystal's structure and ground state.", "A partly filled 5f shell has several states in r²SCAN, and a calculation can end in one that is up to 0.1 eV per atom above the lowest, with another gap and another ranking of the magnetic orders.", "The ground state's moments on uranium and plutonium are the spins alone, without the orbital moments that spin–orbit coupling brings. The real moments on uranium and plutonium, and their order, may be quite different, or they may vanish.", "The ground state's two gaps alone don't show whether spin–orbit coupling has inverted the bands.", "r²SCAN+rVV10 can choose the wrong magnetic order, or give one to a crystal that really has none."], "caution": "The crystal's structure or ground state is in some doubt; see the notes after the results.", "structure": {"cell": {"a": 7.875, "b": 13.448, "c": 9.385, "beta": 105.97}, "sites": [["Cs", "4g", 0, 0.1654, 0], ["U", "4h", 0, 0.3327, 0.5], ["Pu", "2c", 0, 0, 0.5], ["Te", "4i", 0.2763, 0, 0.309], ["Te", "8j", 0.232, 0.1678, 0.6927]], "relaxed_in": "r²SCAN+rVV10", "starting_structure": "a calculated one from the Alexandria database"}, "values": {"mean_charges_e": {"Cs": 0.79, "U": 1.77, "Pu": 1.61, "Te": -1.12}, "mean_basin_volumes_Å3": {"Cs": 40.9, "U": 23.6, "Pu": 23.6, "Te": 49.5}}, "ground_state": {"method": "r²SCAN+rVV10", "program": "our DFT code", "energy_above_hull_meV_per_atom": 8, "magnetic_order": "ferromagnetic", "kind_of_order_is_decided_in_this_method": false}, "notes_on_the_results": {"notes": ["The basins leave out 6% of the cell, where the density is under 0.001 electrons per bohr³.", "The remaining notes are on the crystal's structure and ground state.", "The magnetic order is undecided, since the lowest states are too close to rank with confidence.", "The magnetic order is in doubt, since the runs that ranked the orders may have filled the orbitals differently.", "In r²SCAN+rVV10, a gap as narrow as this crystal's is often half the real one, or less."]}, "run_times": {"this_property": ["Our DFT code, r²SCAN+rVV10 single point with Bader charges (11 atoms, 192 k-points, spin-polarised): 21 min on 16 vCPUs (Intel Xeon)."]}}